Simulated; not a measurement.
{"formula": "Pd5AuAs", "space_group": "P4/mmm", "property": "relaxed structure and formation energy", "method": {"name": "r²SCAN", "program": "dft", "known_error": "On alloys and other crystals with few anions or none in our tests, it missed measured formation enthalpies by 0.05 eV per atom and volumes by 1.5% on average. Its competing phases and elements may have used any of our builds. Put on one zero, their energies agreed within 0.13 meV per atom in nine of ten, but about one magnetic run in fifty ended in another state."}, "notes": ["A learned potential took the relaxation's first steps, and DFT finished it. No distortion of lower symmetry was looked for, except any that an order of spins or orbitals brings, so the crystal may be unstable against one.", "The values with spin–orbit coupling rest on a further run, with no atom moved. All the others leave it out.", "The hull is built from a list of measured and predicted phases of these elements, in the same method. Most of those were relaxed by a learned potential and then loosely by DFT, which in a few left the potential's cell as it was.", "In our tests the cohesive energies of 22 transition metals missed by 0.4 eV per atom on average, and a compound carries its elements' errors in proportion.", "The states at the Fermi level are averaged over about 0.1 eV.", "A label such as Pd1 counts that element's sites, in the structure's order.", "The formation energy is relative to fcc Pd (ferromagnetic in r²SCAN, unlike the real metal; the moments lower that metal by about 10 meV per Pd atom), fcc Au and black As (not its usual form)."], "caution": "Some of these results are doubtful; see the notes after them.", "structure": {"cell": {"a": 3.995, "c": 7.003}, "sites": [["Pd", "1a", 0, 0, 0], ["Pd", "4i", 0, 0.5, 0.2894], ["Au", "1c", 0.5, 0.5, 0], ["As", "1b", 0, 0, 0.5]], "relaxed_in": "r²SCAN", "before_relaxation": {"source": "a calculated one, made by putting other elements into a structure from the Materials Project or the Crystallography Open Database and relaxing it with the learned potential PET-OMat", "space_group": "P4/mmm", "cell": {"a": 4.028, "c": 7.062}, "sites": [["Pd", "1a", 0, 0, 0], ["Pd", "4i", 0, 0.5, 0.2892], ["Au", "1c", 0.5, 0.5, 0], ["As", "1b", 0, 0, 0.5]]}}, "values": {"formation_energy_eV_per_atom": -0.263, "energy_above_hull_meV_per_atom": 0, "cohesive_energy_eV_per_atom": 4.09, "band_gap_eV": 0.0, "states_at_fermi_level_per_eV_per_atom": 0.44, "unenhanced_sommerfeld_coefficient_mJ_per_K2_per_mol_of_atoms": 1.03, "density_g_per_cm3": 11.95, "volume_Å3_per_atom": 15.96, "magnetic_order": "none", "formation_energy_with_spin_orbit_eV_per_atom": -0.264, "band_gap_with_spin_orbit_eV": 0.0, "states_at_fermi_level_with_spin_orbit_per_eV_per_atom": 0.44, "dimensions_of_bonding": 3, "is_polar": false, "nearest_neighbours_Å": {"Pd–As": 2.48, "Pd–Au": 2.82}, "neighbours": {"Pd1": "4 Au at 2.82 Å and 8 Pd at 2.85 Å [cuboctahedron]", "Pd2": "2 As at 2.48 Å (107° apart), 7 Pd (4 at 2.82, 2 at 2.85 and 1 at 2.95 Å) and 2 Au at 2.85 Å", "Au": "12 Pd (4 at 2.82 and 8 at 2.85 Å) [cuboctahedron]", "As": "8 Pd at 2.48 Å [AsPd₈ cube]"}, "shortest_distances_of_other_pairs_Å": {"Au–Au": 3.99}, "lowest_mixture_of_other_formulas": [{"formula": "Pd5As", "space_group": "C2/m", "share_of_atoms": 0.429, "formation_energy_eV_per_atom": -0.273, "structure_is_from": "the Materials Project"}, {"formula": "Pd3As", "space_group": "I-4", "share_of_atoms": 0.286, "formation_energy_eV_per_atom": -0.368, "structure_is_from": "the Materials Project"}, {"formula": "PdAu", "space_group": "I4_1/amd", "share_of_atoms": 0.286, "formation_energy_eV_per_atom": -0.111, "structure_is_from": "our own calculations"}], "energy_above_that_mixture_meV_per_atom": -9}, "notes_on_the_results": {"notes": ["Learned potentials relaxed some other structures of this formula and put them higher, and DFT didn't calculate them, so one may still be lower.", "The relaxed crystal is itself among the listed phases, one built by analogy with a form of Pd₅CuAs.", "No lower state came from starting with parallel spins."]}, "run_times": {"relaxation_and_ground_state": ["The learned potential PET-MAD, first guess at the structure, which DFT may not use (7 atoms): 13 s on 4 vCPUs (AMD EPYC).", "r²SCAN single point, 5 runs (7 atoms): from 8 s (294 k-points, light settings) to 16 s (810 k-points) on 4 vCPUs (AMD EPYC), summing to 55 s.", "r²SCAN relaxation (7 atoms, 384 k-points, 4 steps): 16 s on 4 vCPUs (AMD EPYC).", "r²SCAN single point with band energies (7 atoms, 384 k-points, bands at 205 k-points): 18 s on 4 vCPUs (AMD EPYC).", "r²SCAN single point with density of states (7 atoms, 216 k-points, 1,728-point k-mesh for the density of states): 18 s on 4 vCPUs (AMD EPYC).", "r²SCAN+SOC single point with density of states (7 atoms, 216 k-points, 1,728-point k-mesh for the density of states): 16 s on 16 vCPUs (AMD EPYC).", "Together these used 12 vCPU-minutes."]}}